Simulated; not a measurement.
{"step": "Ir(hfac)* + H* → Ir* + Hhfac*", "abbreviations": {"Hhfac": "hexafluoroacetylacetone (enol), C5H2O2F6", "hfac": "hexafluoroacetylacetonate, C5HO2F6"}, "face": "Ir(100)", "about": "Part of a network of reactions for the thermal atomic layer deposition of Ir on itself. The slab was cut from the crystal at rev-vdW-DF2's lattice (a = 3.859 Å), and is 7.7 Å thick, with its lowest 60% of atoms held. In rev-vdW-DF2 its surface energy is 22% above that of the lowest face that was tried, (111). In rev-vdW-DF2's tests of this slab with Cl, CO and an adatom, a finer k-mesh than the energies' moved an energy of adsorption by up to 0.009 eV (0.5%), a wider cell (where the site was the same) by 0.02 eV (0.9%), and more held layers by 0.06 eV (3.3%), where the percentages are of those energies' mean size. This face is as it was cut. A real clean Ir(100) takes on a denser, nearly hexagonal top layer, which many adsorbates undo, and which wasn't calculated.", "method": "Plane-wave PAW DFT in our DFT code. rev-vdW-DF2 made the structures and vibrations, from starts that learned potentials proposed, and r²SCAN+rVV10, optB88-vdW and RPBE are single points on those structures. optB88-vdW is close kin to rev-vdW-DF2, so their agreement shows little, and RPBE has no dispersion, so it binds large fragments too weakly. A star marks what is adsorbed. Each fragment is alone in its cell on a clean face, where a film that grows is crowded and rough. Energies are electronic, with no zero-point energy unless they say so. The slab is Ir125, with its lowest 75 atoms held, in a cell of 1.86 nm² by 25 Å, with a dipole correction. Its k-mesh is 2×2 shifted for structures and 3×3 shifted for energies, which are extrapolated from a Gaussian smearing of 0.2 eV. Each energy had a search for lower electronic states. rev-vdW-DF2's also tested for a magnet, and the other methods have spin only where it found one. Wavenumbers are with the slab held still, so by the reduced mass the stretch of a bond to one of its atoms is too low, by up to about half where that atom is much the lighter. Reactants and products are each at their lowest found, and apart, from runs that aren't among those timed here. Atoms count as bonded within 1.22 times the sum of their covalent radii plus 0.1 Å, and hollows of different stacking aren't told apart.", "search": "The learned potential PET-MAD began 32 scans, and refined the lowest, which it also tried at 24 other places. Another learned potential climbed from 32 copies of the lowest tops. DFT tried 2 of the lowest paths, and a lower one may exist. Moves between sites and conformers are taken to be faster than the step. One calculator jumped between all these structures, which is the likely cause of any warning on its trajectory's energy.", "known_errors": ["Against 15 barriers of small molecules on Ru, Rh, Ir and NiAl, derived from measurements (three are those of functionals that match molecular beams, one of them RPBE), the mean absolute error was 0.41 eV (46% of the mean size) in rev-vdW-DF2, 0.50 (55%) in r²SCAN+rVV10, 0.35 (39%) in optB88-vdW and 0.16 (18%) in RPBE. On average rev-vdW-DF2 put the 7 from the gas 0.56 eV (77%) too low, the 5 splittings on the surface 0.29 eV (31%) too low and the 3 recombinations 0.28 eV (22%) too high. In rev-vdW-DF2, 29 differences between them of over 0.2 eV (0.87 on average) were 58% off, and 86% had the right sign. So rev-vdW-DF2 missed our pass mark (0.2 eV and 25%, with differences under 50% off and 85% right in sign). RPBE met it. Trends between faces are barely tested. No measured case had a halogen, a precursor or a large ligand, or was on Mo or a silicide.", "In all 26 whole reactions that were checked against tabulated enthalpies (of metal halides, carbonyls and RuO₄), all four methods put the way from the gaseous precursor to the film too far uphill, by a mean 1.6 to 1.9 eV a molecule (47% to 57% of the mean size). Their spread doesn't show this error, and how it's shared among the steps is unknown.", "A random 162 steps were searched again on PET-MAD alone, about three times as hard and from another seed. In rev-vdW-DF2 its top was over 0.1 eV lower (about 14% of a typical barrier) in 24, and that much higher in 11. Only 10 of the lower ones were converged saddles that lead to the products, and those were at most 0.5 eV lower.", "As a test of the program alone, VASP made r²SCAN+rVV10 single points on the same structures for 1099 steps of smaller fragments without spin. Its barriers differed from our DFT code's by a mean 0.004 eV (0.6% of their mean size), and by at most 0.03."], "outcome": "On the lowest proposed path DFT couldn't converge this step's saddle, so the barrier is only an estimate, which may be too high or too low. The top is no stationary point: DFT relaxed it with its reacting coordinates held where PET-MAD's path was highest, and with springs on any other bond within the adsorbate that was about to part. ", "reaction_energy_eV": {"rev-vdW-DF2": -0.02, "r²SCAN+rVV10": 0.15, "optB88-vdW": -0.05, "RPBE": -0.13, "range": "0.28 eV, of values near zero (0.20 eV without RPBE)", "signs": "differ"}, "in_rev-vdW-DF2": {"apart": {"Ir(hfac)*": "Ir to 4 Ir; C to 1 Ir (×3); O to 2 Ir", "H*": "H to 2 Ir", "Ir*": "Ir to 4 Ir", "Hhfac*": "O to 1 Ir (×2); C to 1 Ir (×2); C to 2 Ir"}, "at_the_top": {"bonds_to_the_slab_Å": {"Ir1–Ir(s)": [2.49, 2.52, 2.57, 2.57], "O2–Ir(s)": [2.04], "C3–Ir(s)": [2.14], "C4–Ir(s)": [2.18], "H16–Ir(s)": [1.73]}, "own_bonds_Å": {"O2–C3": 1.37, "C3–C4": 1.53, "C4–C6": 1.46, "C6–O7": 1.25, "C6–C8": 1.55, "C8–F9": 1.34, "C8–F10": 1.35, "C8–F11": 1.35, "C3–C12": 1.54, "C12–F13": 1.35, "C12–F14": 1.36, "C12–F15": 1.35}, "bader_charge_e": -0.59, "bader_charges_e": {"Ir1": 0.01, "O2": -0.94, "C3": 0.5, "C4": -0.11, "C6": 0.87, "O7": -1.02, "C8": 1.78, "F9": -0.62, "F10": -0.63, "F11": -0.61, "C12": 1.74, "F13": -0.64, "F14": -0.61, "F15": -0.64}, "work_function_eV": {"clean": 5.81, "with_it": 5.86}, "d_band_centre_of_the_bonded_atoms_when_clean_eV": -2.03, "largest_move_of_a_slab_atom_Å": 0.19}}, "notes": ["Whatever has over nine atoms other than H is in a wider cell than the rest. Each energy is taken against its own cell's clean slab."], "run_times": ["a search for a fragment's poses with the learned potential PET-MAD (140 atoms): 1,617 s on 16 vCPUs (AMD EPYC).", "a search for a step's saddles with the learned potential PET-MAD (141 atoms): 5,429 s on 16 vCPUs (Intel Xeon).", "rev-vdW-DF2 search for a saddle and its ends in our DFT code, with the learned potential PET-MAD choosing the steps (141 atoms): 9,045 s on 16 vCPUs (AMD EPYC).", "rev-vdW-DF2 relaxation of a slab in our DFT code (125 atoms): 186 s on 16 vCPUs (Intel Xeon).", "a run of our DFT code that needed more memory, 2 runs (125 to 141 atoms): 326 to 450 s each on 16 vCPUs (AMD EPYC, Intel Xeon).", "rev-vdW-DF2 single point on a slab in our DFT code, with a search for lower electronic states, 2 runs (125 to 141 atoms): 438 to 863 s each on 32 vCPUs (AMD EPYC, Intel Xeon).", "r²SCAN+rVV10 single point on a slab in our DFT code, with a search for lower electronic states, 2 runs (125 to 141 atoms): 405 to 470 s each on 16 vCPUs (AMD EPYC).", "optB88-vdW single point on a slab in our DFT code, with a search for lower electronic states, 2 runs (125 to 141 atoms): 155 to 228 s each on 16 vCPUs (AMD EPYC).", "RPBE single point on a slab in our DFT code, with a search for lower electronic states, 2 runs (125 to 141 atoms): 231 to 323 s each on 16 vCPUs (Intel Xeon).", "rev-vdW-DF2 single point on a slab in our DFT code, with a search for lower electronic states (125 atoms): 291 s on 16 vCPUs (Intel Xeon).", "searches for saddles and their ends with a learned potential, and not DFT (141 atoms): 9 s on one shared H100.", "rev-vdW-DF2 force constants of an adsorbate by finite differences in our DFT code, 3 runs (141 atoms): 1,480 to 4,090 s each on 16 vCPUs (AMD EPYC, Intel Xeon)."]}